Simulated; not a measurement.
{"formula": "Mn2Al9", "space_group": "P2_1/c", "property": "surface energy and work function", "of": {"face": "(0 1 0)", "terminations": ["Al, with Al at 0.37 Å and MnAl at 0.73 Å beneath it as cut", "Al, with MnAl at 0.36 Å beneath it as cut"]}, "method": {"name": "r²SCAN on a slab", "program": "dft", "known_error": "In our r²SCAN tests on four faces of Fe and Ni, work functions were 0.25 to 1.0 eV too low, and Fe's mean surface energy matched measurement; other magnets' are untested."}, "notes": ["The slab was started in the crystal's magnetic order, and no other was tried at the face.", "The surface stress is rough: in our test on one face of a metal, it went from 0.8 to 1.9 N/m with the mesh and the thickness.", "The moments are sizes, for each element's outermost atoms, however deep those lie. Each is within a sphere whose radius is about 0.4 of its atom's shortest bond, so a change in that bond at the face changes the value by that alone.", "The cut breaks 34.8 Al–Al (2.69 to 3.12 Å) and 13.5 Mn–Al (2.40 to 2.63 Å) bonds per nm², for the two new faces together.", "The slab's two sides differ, so its energy and stress are their means, and any pair of numbers is in the order of the terminations.", "The slab is bare and stoichiometric. A learned potential (PET-OMat) chose its cut and starting positions, from which r²SCAN relaxed it, with its middle held. A reconstruction may have been missed, and no other thickness was tried.", "The remaining notes are on the crystal's structure and ground state.", "r²SCAN can give a metal moments that are too large, or that the real one lacks, and can choose the wrong order."], "caution": "Some of these results are doubtful; see the notes after them.", "structure": {"cell": {"a": 6.347, "b": 6.541, "c": 8.338, "beta": 101.89}, "sites": [["Mn", "4e", 0.2881, 0.1106, 0.8746], ["Al", "2a", 0, 0, 0], ["Al", "4e", 0.0662, 0.6977, 0.2227], ["Al", "4e", 0.2145, 0.1123, 0.5633], ["Al", "4e", 0.3626, 0.7459, 0.4909], ["Al", "4e", 0.3925, 0.0568, 0.2327]], "relaxed_in": "r²SCAN", "starting_structure": "a guess, made by putting other elements into another crystal's structure, and relaxing or resizing it with learned potentials", "slab": {"atoms": 44, "thickness_A": 13.1, "surface_cell": {"a": 6.35, "b": 8.34, "gamma": 78.1}}}, "values": {"mean_surface_energy_J_per_m2": 1.32, "work_function_eV": [4.2, 4.18], "mean_tensile_surface_stress_averaged_over_directions_N_per_m": 0.0, "outer_atoms_move_out_from_slab_middle_A": [{"Al": -0.01}, {"Al": -0.59}], "moment_within_spheres_of_topmost_atoms_μB": [{"Mn": 3.14}, {"Mn": 3.62}], "their_moment_within_spheres_in_the_crystal_μB": [{"Mn": 2.04}, {"Mn": 2.04}]}, "ground_state": {"method": "r²SCAN", "program": "dft", "energy_above_hull_meV_per_atom": 97, "magnetic_order": "antiferromagnetic"}, "notes_on_the_results": {"notes": ["Another cut of this face gives 1.35 J/m².", "Another cut of this face, which the learned potential puts about as low or lower, wasn't calculated to the end or failed a check.", "The remaining notes are on the crystal's structure and ground state.", "The crystal's relaxation moved far from the starting structure."]}, "run_times": {"this_property": ["The learned potential PET-OMat, first guess at the structure, which DFT may not use (22 atoms): 10 s on 4 vCPUs (Intel Xeon).", "The learned potential PET-OMat, screening and relaxations of candidate slabs, 4 runs: from 98 s (at most 200 atoms, 1 face) to 4.8 min (at most 96 atoms, 12 faces) on 16 vCPUs, summing to 10 min.", "r²SCAN relaxation in a fixed cell, 6 runs (spin-polarised, cell with vacuum): from 2.3 min (44 atoms, 36 k-points, 5 steps) to 6.0 min (88 atoms, 15 k-points, 13 steps) on 16 vCPUs, summing to 23 min.", "r²SCAN single point, 11 runs (spin-polarised): from 71 s (22 atoms, 648 k-points) to 19 min (88 atoms, 45 k-points, cell with vacuum) on 16 vCPUs, summing to 53 min.", "Together these used 23 vCPU-hours.", "These runs were for 6 cuts of its faces together."]}}